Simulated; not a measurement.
{"formula": "NbO(N2H6)F5·H2O", "space_group": "Pnma", "property": "band gap", "method": {"name": "HSE06, without phonons or spin–orbit coupling, but for the values that name the coupling", "program": "dft", "known_error": "In our tests on crystals of molecules or rare-gas atoms, HSE06's gap was 2 to 4.6 eV narrower than our G₀W₀'s and 3.8 narrower than one measured band gap, though 0.3 above one edge of absorption."}, "structure": {"cell": {"a": 9.204, "b": 8.811, "c": 7.504}, "sites": [["N", "8d", 0.0465, 0.0244, 0.0711], ["H", "4c", 0.2714, 0.25, 0.8563], ["H", "4c", 0.3166, 0.25, 0.0586], ["H", "8d", 0.0152, 0.5786, 0.8326], ["H", "8d", 0.0957, 0.5714, 0.1251], ["H", "8d", 0.1258, 0.1004, 0.0221], ["Nb", "4c", 0.1334, 0.25, 0.4737], ["O", "4c", 0.232, 0.25, 0.9777], ["O", "4c", 0.4825, 0.25, 0.1711], ["F", "4c", 0.3323, 0.25, 0.6374], ["F", "8d", 0.073, 0.1, 0.6437], ["F", "8d", 0.2419, 0.0936, 0.3492]], "relaxed_in": "r²SCAN+rVV10", "starting_structure": "a calculated one from the Materials Project"}, "values": {"band_gap_eV": 6.66, "gap_type": "direct", "valence_top_at": "Γ", "conduction_bottom_at": "Γ", "least_direct_gap_eV": 6.66, "band_gap_with_spin_orbit_eV": 6.66}, "ground_state": {"method": "r²SCAN+rVV10", "program": "dft", "energy_above_hull_meV_per_atom": 68, "band_gap_eV": 5.35, "magnetic_order": "none"}, "notes_on_the_results": {"notes": ["Spin–orbit coupling doesn't change the gap in r²SCAN on this structure, and so is taken not to change HSE06's."]}, "run_times": {"this_property": ["HSE06 single point with band energies (72 atoms, 12 k-points, bands at 6 k-points): 53 s on 16 vCPUs (Intel Xeon).", "r²SCAN single point, 2 runs (72 atoms): 7 s (3×3×3 k-mesh) and 17 s (72 k-points) on 16 vCPUs (Intel Xeon).", "r²SCAN single point with band energies, 2 runs (72 atoms, 3×3×3 k-mesh): 17 s (bands at 4 k-points) and 24 s (bands at 42 k-points) on 16 vCPUs (Intel Xeon).", "r²SCAN+SOC single point with band energies (72 atoms, 3×3×3 k-mesh, with a search for the band edges over many further k-points): 59 s on 16 vCPUs (Intel Xeon).", "Together these used 47 vCPU-minutes.", "Of these, the runs added for a study of the band edges with spin–orbit coupling (methods run: r²SCAN, r²SCAN+SOC) used 33 vCPU-minutes.", "A calculation may also rest on runs that weren't added for it."]}}